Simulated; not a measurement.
{"formula": "ThCdAsN", "space_group": "R-3m", "property": "effective masses", "method": {"name": "r²SCAN without spin–orbit coupling or phonons, as the bare bands' conductivity masses, averaged over each edge's carriers at 300 K", "program": "The DFT code and BoltzTraP2 26.3.1", "known_error": "We have no test on the bands of thorium, whose masses depend strongly on the functional."}, "notes": ["A carrier's mass is the harmonic mean over directions.", "The distance to the next band is the least at one k-point, among the states within 0.1 eV of the edge.", "Spin–orbit coupling splits a degenerate valence top, and can make the holes' density-of-states mass lighter.", "In reality an actinide's 5f bands are much changed by spin–orbit coupling and by correlation, which are left out, so the figures for any edge that is made of them are only a rough guide.", "Coordinates of k are in the reciprocal axes of the conventional cell.", "The remaining notes are on the crystal's structure and ground state.", "With spin–orbit coupling a gap in r²SCAN is usually too narrow, so it needn't be nearer the real one than the gap without."], "structure": {"cell": {"a": 4.192, "c": 33.016}, "sites": [["Th", "6c", 0, 0, 0.1238], ["Cd", "6c", 0, 0, 0.3041], ["As", "6c", 0, 0, 0.3927], ["N", "6c", 0, 0, 0.1933]], "relaxed_in": "r²SCAN", "starting_structure": "a calculated one from the Alexandria database"}, "values": {"electron_mass_mₑ": 0.38, "electron_masses_by_direction_mₑ": {"in the ab plane": 0.47, "along c": 0.28}, "electron_density_of_states_mass_mₑ": 0.37, "effective_density_of_conduction_states_at_300_K_per_cm3": 5.6e+18, "conduction_bottom_at": "Γ", "distance_to_the_next_conduction_band_eV": 1.26, "hole_mass_mₑ": 0.59, "hole_masses_by_direction_mₑ": {"in the ab plane": 0.47, "along c": 1.3}, "hole_density_of_states_mass_mₑ": 1.2, "effective_density_of_valence_states_at_300_K_per_cm3": 3.4e+19, "valence_top_at": "zone-boundary point k = (0, 0, 1.5)", "distance_to_the_next_valence_band_eV": 0.0}, "ground_state": {"method": "r²SCAN", "program": "dft", "energy_above_hull_meV_per_atom": 22, "magnetic_order": "none"}, "notes_on_the_results": {"notes": ["Two bands meet at the valence top, to within 5 meV.", "The remaining notes are on the crystal's structure and ground state.", "The crystal lies 22 meV per atom above another structure of this formula, one from our own calculations in space group P4/nmm.", "At its size, the gap in r²SCAN is typically 20 to 40% too narrow, by our tests, and can be under half the real one."]}, "run_times": {"this_property": ["r²SCAN single point with band energies, 3 runs (8 atoms, 169 k-points): from 21 s (bands at 48 k-points) to 29 s (bands at 142 k-points) on 4 vCPUs (Intel Xeon), summing to 76 s.", "r²SCAN single point with band energies, 3 runs (8 atoms, 169 k-points): from 7 s to 44 s (both of those: bands at 320 k-points) on 16 vCPUs, summing to 65 s.", "BoltzTraP2, band interpolation and Boltzmann transport (8 atoms, 5 bands, 431 irreducible k-points): 28 s on 4 vCPUs (AMD EPYC).", "Together these used 24 vCPU-minutes."]}}